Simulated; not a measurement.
{"formula": "Sr2ZnAl2", "space_group": "C2/m", "property": "Bader charges", "method": {"name": "r²SCAN, with Bader's analysis of the density", "program": "our DFT code", "known_error": "In our tests on over 100 crystals, our DFT code's and VASP's mean charges of an element differed by 0.01 e in the median, and by about 0.3 e at most, in perchlorates, where our DFT code's match a calculation with all the electrons."}, "notes": ["Sites are numbered by element in the order of the structure's list, and are given only where an element's atoms differ by 0.05 e or more.", "A Bader charge is not an oxidation state: in a salt it's usually smaller, and in an alloy it also counts how the atoms share the space.", "Our own script averages the atoms' charges, and gives any maximum of the density on a bond between two like atoms of a non-metal or metalloid to those atoms.", "Electrons between the atoms, as in an electride, count as an atom's unless the density has a maximum there."], "structure": {"cell": {"a": 11.146, "b": 4.85, "c": 11.537, "beta": 117.79}, "sites": [["Sr", "4i", 0.0892, 0, 0.3873], ["Sr", "4i", 0.3167, 0, 0.8338], ["Zn", "4i", 0.3719, 0, 0.1466], ["Al", "4i", 0.0881, 0, 0.9469], ["Al", "4i", 0.3911, 0, 0.3861]], "relaxed_in": "r²SCAN", "starting_structure": "a calculated one from the Alexandria database"}, "values": {"mean_charges_e": {"Sr": 1.27, "Zn": -0.98, "Al": -0.78}, "charges_of_unlike_sites_e": {"Al1": -0.42, "Al2": -1.14}, "mean_basin_volumes_Å3": {"Sr": 22.1, "Zn": 27.7, "Al": 33.0}}, "ground_state": {"method": "r²SCAN", "program": "our DFT code", "energy_above_hull_meV_per_atom": 51, "magnetic_order": "none"}, "run_times": {"this_property": ["Our DFT code, r²SCAN single point with Bader charges (10 atoms, 400 k-points): 15 s on 16 vCPUs (AMD EPYC)."]}}